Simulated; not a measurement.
{"formula": "BaMn2As2", "space_group": "I4/mmm", "property": "sound speeds, the Debye temperature, and rough estimates of the thermal conductivity", "method": {"name": "Christoffel's equation for sound, starting from the crystal as relaxed in vdW-DF3-opt2", "program": "VASP 6.6.1", "run_in": "vdW-DF3-opt2", "by_quantity": ["Debye temperature, longitudinal speed of sound, transverse speed of sound: vdW-DF3-opt2, from the elastic constants"], "in_general": "The elastic constants, from strained cells in the ground state's own method, give the speeds and the Debye temperature. Cahill's model gives the conductivity of a glass, and Slack's formula a rough one for the crystal, with no scattering calculated and the anharmonicity guessed from Poisson's ratio. In our test on 51 measured crystals, with r²SCAN's elastic constants, Slack's was typically off by a factor of 2.6, either way. The ground state's own program gives the stresses. Our own scripts fit the elastic constants to them, and apply the published formulas."}, "structure": {"cell": {"a": 4.045, "c": 13.167}, "sites": [["Ba", "2a", 0, 0, 0], ["Mn", "4d", 0, 0.5, 0.25], ["As", "4e", 0, 0, 0.3583]], "relaxed_in": "vdW-DF3-opt2", "starting_structure": "a calculated one from the Materials Project"}, "values": {"longitudinal_sound_speed_of_a_polycrystal_in_km/s": 4.0, "shear_sound_speed_of_a_polycrystal_in_km/s": 2.32, "Debye_mean_of_the_sound_speeds_in_km/s": 2.57, "highest_sound_speed_in_any_direction_in_km/s": 4.18, "lowest_sound_speed_in_any_direction_in_km/s": 2.09, "acoustic_impedance_of_a_polycrystal_in_MRayl": 24.5, "Debye_temperature_from_the_elastic_constants_in_K": 275, "least_lattice_thermal_conductivity_at_300_K_by_Cahill's_model_in_W/(m_K)": 0.59, "lattice_thermal_conductivity_at_300_K_by_Slack's_formula_in_W/(m_K)": null}, "notes_on_the_results": {"notes": ["Sound, from the elastic constants by VASP's vdW-DF3-opt2: in a polycrystal 4.00 km/s lengthwise and 2.32 in shear, from a bulk modulus of 53.6 GPa, a shear modulus of 33.1 GPa and a density of 6.12 g/cm³. Its acoustic impedance is 24.5 MRayl.", "The three waves' speeds in km/s are 4.18, 2.46 and 2.31 along a; 3.62, 2.31 and 2.31 along c. Over all directions they range from 2.09 to 4.18.", "Debye temperature: 275 K, from a mean speed of 2.57 km/s, which is over the single crystal's directions and weights the slowest waves most.", "Cahill's model gives 0.59 W/(m K) at 300 K for the conductivity that its lattice would have as a glass, which is roughly the least that it could have.", "In vdW-DF3-opt2 it is a metal, whose electrons carry and scatter heat, so Slack's estimate is left out."]}, "run_times": {"this_calculation": ["The learned potential PET-OMat, finite-difference Hessian to precondition DFT's relaxation, 5 runs (5 atoms): 7 to 8 s each on 4 vCPUs (Intel Xeon), summing to 39 s.", "VASP, vdW-DF3-opt2 relaxation in a fixed cell for the elastic constants, 5 runs (5 atoms, 17×17×17 k-mesh, spin-polarised): from 13 min (2 steps) to 2.5 h (4 steps) on 16 vCPUs, summing to 7.3 h.", "Together these used 117 vCPU-hours."]}}